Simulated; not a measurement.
{"formula": "CaHfAs2", "space_group": "R-3m", "property": "optical response and colour of a metal", "method": {"name": "r²SCAN", "program": "dft", "known_error": "In our tests on 21 metals, its reflectance near 633 nm missed the measured one by 4 percentage points in the median, but by 19 to 28 in copper, TiN and AuAl₂, and in an earlier test by 38 in VN."}, "notes": ["The spectrum is that of independent particles, without local fields or spin–orbit coupling. The free electrons' damping isn't calculated, but taken as 0.1 eV. The transitions between bands are smeared by 0.1 eV, and their lifetimes, which would smooth peaks and dips, are left out.", "A reflectance is a flat surface's at normal incidence, and the colour is that of its mirror reflection in daylight. They and ε are means over polarisations. The film is free-standing and has that mean ε, and the sunlight is AM1.5G. The sphere is far smaller than the wavelength, and a value for a range is a mean over photon energy. The dip is the lowest clear local minimum from 390 to 750 nm, and its place is only rough.", "The lowest plasmon is taken as the first energy at which ε₁ rises through zero with an ε₂ under 2, or under 5 if that zero is sharp. The strongest peak of energy loss can lie far higher. Over 8 eV ε₁ often grazes zero, so the plasmon can be many eV wide, and another zero could have counted. Its energy hasn't been tested against measurement."], "values": {"unscreened_plasma_energy_of_free_electrons_eV": 2.04, "least_unscreened_plasma_energy_over_polarisations_eV": 1.73, "polarisation_of_plasmon_and_onset": "across c", "lowest_plasmon_eV": 17.21, "interband_onset_eV": null, "reflectance_percent": {"450 nm": 29, "550 nm": 48, "633 nm": 46, "650 nm": 46}, "permittivity_at_633_nm": {"ε1": 4.9, "ε2": 17}, "dip_in_reflectance": {"wavelength_nm": 420, "reflectance_percent": 28}, "interband_ε2": {"0.5 eV": 2.0, "0.75 eV": 0.38, "1 eV": 1.0, "1.25 eV": 16, "1.5 eV": 20, "2 eV": 17, "3 eV": 6.2, "5 eV": 12}, "colour_CIELAB": {"L*": 73, "a*": -5, "b*": 19, "C*": 20}, "sunlight_absorbed_by_an_opaque_piece_percent": 58, "daylight_through_a_10_nm_film_percent": 35, "width_of_hyperbolic_range_eV": 0.0, "absorption_of_a_small_sphere_in_water_um2_per_um3": {"400 to 700 nm": 17, "700 to 1350 nm": 3.1}, "mean_interband_ε2_from_800_to_2500_nm": 7.6}, "structure": {"cell": {"a": 3.941, "c": 20.302}, "sites": [["Ca", "3a", 0, 0, 0], ["Hf", "3b", 0, 0, 0.5], ["As", "6c", 0, 0, 0.2413]], "relaxed_in": "r²SCAN", "starting_structure": "a calculated one from the Alexandria database"}, "ground_state": {"method": "r²SCAN", "program": "dft", "energy_above_hull_meV_per_atom": 0, "magnetic_order": "none"}, "notes_on_the_results": {"notes": ["The free electrons' plasma energy is 2.04 eV (2.2 across c and 1.7 along c). The plasmon is given for light polarised across c, where the crystal conducts best. That polarisation's ε₁ first rises through zero at 0.54 eV, but with an ε₂ of 5.0 that is too damped to count as a plasmon. With such a loss a zero counts only if its width is under a fifth of its energy, and this one's width is 0.13 eV, which depends on the assumed damping. The lowest zero that is sharp, or has little loss, is the plasmon at 17.21 eV.", "Up to 8 eV, the mean ε₂ of the transitions between bands has local peaks of 20 at 1.5 eV and 12 at 5.0 eV. For light polarised across c, the ε₂ of the transitions between bands is already over 1 at 0.3 eV, the lowest energy that is looked at, so no onset is given. But it falls under 1 higher up. Counting only energies below 5 eV, it stays there longest from 0.65 eV, and that stretch ends at 0.98 eV. A clear window, in which it stays under 1 just above the plasmon, is looked for only where the plasmon lies under 5 eV.", "At 633 nm, by axis, ε is 3.5 + 21i across c and 7.8 + 9.1i along c. Depending on the polarisation, it reflects 52% across c and 35% along c, a contrast of 17 points.", "Between 0.5 and 5 eV, a small sphere of it in water absorbs with its most prominent peak at 2.52 eV, where its cross-section for each volume is 26 μm² per μm³ and ε is −0.78 + 7.1i for the polarisation that absorbs most. By 5 eV that cross-section has risen further, to 36. The sphere's plasmon needs ε₁ near −3.5 and a small ε₂.", "From 5.11 eV to 5.62 eV, ε₁ is negative for one polarisation and positive for another, and that is the widest of several such stretches. But to count as hyperbolic it has to be larger in size than ε₂ in both, and no such range is 0.05 eV wide. Within that stretch it comes nearest at 5.40 eV, where ε is 1.6 + 11i across c and −1.3 + 10i along c."]}, "run_times": {"this_property": ["r²SCAN single point with independent-particle optics (4 atoms, 864 k-points, 37 empty bands): 14 min on 4 vCPUs (AMD EPYC)."]}}